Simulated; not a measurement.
{"formula": "La4Bi2O9", "space_group": "P1", "property": "spin–orbit splittings at the band edges", "method": {"name": "r²SCAN with spin–orbit coupling", "program": "dft", "known_error": "In our tests on 11 semiconductors with no atom heavier than tellurium, r²SCAN's split-off energies were typically 5% under the measured ones (in Carrier and Wei, arXiv:cond-mat/0403409), while its gaps are usually too narrow, and its spin splittings have had only one test against measurement (Sakano et al., arXiv:1205.3005)."}, "notes": ["The bands, and so the gap, were made self-consistent with spin–orbit coupling, with no atom moved.", "Coordinates of k are in the reciprocal axes of the conventional cell.", "The remaining notes are on the crystal's structure and ground state.", "With spin–orbit coupling a gap in r²SCAN is usually too narrow, so it needn't be nearer the real one than the gap without."], "caution": "The crystal's structure or ground state is in some doubt; see the notes after the results.", "structure": {"cell": {"a": 5.815, "b": 5.842, "c": 9.325, "alpha": 108.78, "beta": 93.94, "gamma": 92.45}, "sites": [["La", "1a", 0, 0, 0], ["La", "1a", 0.0092, 0.3597, 0.723], ["La", "1a", 0.0465, 0.6783, 0.3611], ["La", "1a", 0.5638, 0.4941, 0.0176], ["Bi", "1a", 0.4609, 0.8434, 0.7441], ["Bi", "1a", 0.6219, 0.0811, 0.3179], ["O", "1a", 0.1668, 0.598, 0.5796], ["O", "1a", 0.2702, 0.1703, 0.8591], ["O", "1a", 0.2928, 0.7077, 0.9003], ["O", "1a", 0.3832, 0.7468, 0.2599], ["O", "1a", 0.7608, 0.6578, 0.844], ["O", "1a", 0.7666, 0.1747, 0.8648], ["O", "1a", 0.8241, 0.8332, 0.1748], ["O", "1a", 0.837, 0.3302, 0.2028], ["O", "1a", 0.8519, 0.0498, 0.4926]], "relaxed_in": "r²SCAN", "starting_structure": "a calculated one from the Materials Project"}, "values": {"r²SCAN_gap_without_the_coupling_eV": 2.89, "r²SCAN_gap_with_the_coupling_eV": 2.76, "valence_top_at": "near k = (0.51, −0.53, 0.35)", "conduction_bottom_at": "near k = (0.01, 0.43, −0.69)", "valence_spin_splitting_meV": 15, "valence_spin_splitting_coefficient_α_eV_Å": 0.14, "conduction_spin_splitting_meV": 71}, "ground_state": {"method": "r²SCAN", "program": "dft", "energy_above_hull_meV_per_atom": 96, "magnetic_order": "none"}, "notes_on_the_results": {"notes": ["Without the coupling, neither edge is a threefold level that lies clear of the other bands, so no split-off energy is given.", "Spins at the valence edge: the band's two branches lie 15 meV apart. The edge lies 0.123 Å⁻¹ from the zone-boundary point k = (0.5, −0.5, 0.5), where time reversal makes them meet, and 5.4 meV higher than the band there. Near that point they part by 2αk, with a linear coefficient α of 0.14 eV Å roughly along [2 −3 0], 0.05 roughly along [1 0 −3], and next to nothing at right angles to both. The edge's offset is partly in a direction with less splitting, and parts the levels only as 0.058 Å⁻¹ would at the largest α. The spins mix Rashba's pattern with a radial one. Their component along any one axis makes up at most 87% of their squared length, with each direction of k weighted by its splitting squared. Rashba's pattern makes up 59% of the spins' squared length, with the same weights.", "Spins at the conduction edge: the band's two branches lie 71 meV apart. The edge lies 0.180 Å⁻¹ from the zone-boundary point k = (0, 0.5, −0.5), where time reversal makes them meet, and 39 meV lower than the band there. The mean of the two branches is lower at the edge too, and without the coupling the edge already lies 0.13 Å⁻¹ from that point. So it has been moved by something besides the splitting, and no linear coefficient describes it. Close to that point the band's branches part by 2αk, with α of 0.32 eV Å roughly along [1 −3 −2], 0.13 roughly along [3 2 0], and next to nothing at right angles to both, which doesn't count as the edge's.", "The remaining notes are on the crystal's structure and ground state.", "The crystal's relaxation moved far from the starting structure.", "Without spin–orbit coupling, a wide gap in r²SCAN of an oxide of Bi is typically within about 10% of the measured edge of absorption."]}, "run_times": {"this_property": ["r²SCAN+SOC single point with band energies (15 atoms, 36 k-points, with a search for the band edges over many further k-points): 96 s on 16 vCPUs (AMD EPYC)."]}}